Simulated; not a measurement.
{"formula": "V2Pd3", "space_group": "I4/mmm", "property": "magnetocrystalline anisotropy and orbital moments", "method": {"name": "r²SCAN with spin–orbit coupling, in the projected form, by second variation, summed by tetrahedra", "program": "dft", "known_error": "On 20 ferromagnetic metals in our tests, given their measured structures and orders, it had the measured easy direction for 16 and the anisotropy constant within a factor of two for 10, but another order can reverse its sign. r²SCAN has no unique form for spins that can tilt. On 60 random magnets with small cells, in the DFT code but with smearing, older PAW data and coarser k-meshes, the spin–orbit part in its multicollinear form, which we trust less, differed from the projected form's by a median of 21%, and had the other sign for 6. In the projected form, second variation came within 10% of self-consistent runs for 56 of the 58 of those that had both."}, "notes": ["In the calculated order, spins are opposed in half of the V–V pairs at 2.75 Å and in all at 3.85 Å. The real crystal's pattern can be another.", "The anisotropy is for 0 K, and includes the dipolar energy. We haven't tested the orbital moments against measurements.", "The remaining notes are on the crystal's structure and ground state.", "r²SCAN can give a metal moments that are too large, or that the real one lacks, and can choose the wrong order.", "r²SCAN's large moments on V made several metals' volumes over 5% too large in our tests."], "caution": "The crystal's structure or ground state is in some doubt; see the notes after the results.", "structure": {"cell": {"a": 2.751, "c": 19.212}, "sites": [["V", "4e", 0, 0, 0.3998], ["Pd", "2a", 0, 0, 0], ["Pd", "4e", 0, 0, 0.1956]], "relaxed_in": "r²SCAN", "starting_structure": "a calculated one from the Alexandria database"}, "values": {"anisotropy_constant_MJ_per_m3": 0.057, "anisotropy_energy_meV_per_magnetic_atom": 0.013, "easy_axis": "[0 1 0.88]", "hard_axis": "a", "direction_is_clear_of_the_k_point_error": false, "orbital_moments_μB": {"spins along [0 1 0.88]": {"V": -0.013}, "spins along [0 1 −0.02]": {"V": -0.002}}}, "ground_state": {"method": "r²SCAN", "program": "dft", "energy_above_hull_meV_per_atom": 36, "magnetic_order": "antiferromagnetic"}, "notes_on_the_results": {"notes": ["Spin–orbit coupling is added to the collinear state by second variation. In r²SCAN the spin moments within atomic spheres are V ±1.72 μB.", "The easiest direction comes out as [0 1 0.88]. Spins along [0 1 −0.02] cost 0.0129 meV per magnetic atom more, and along a, the hardest, 0.0919. The barrier between the first two is K = 0.057 MJ/m³, to within about 0.077 from the k-points and how they are summed. K is too near its error, so which direction is easier isn't settled. The order has less symmetry than the crystal, and this is for the domain whose spins are reversed by the shortest step along b and kept by that along a.", "In meV per magnetic atom, the energy along [0 1 −0.02] less that along [0 1 0.88] is made of +0.0203 from spin–orbit coupling in second variation with smearing, −0.0350 from removing the smearing and +0.0275 from the dipolar fields between the atoms (without a sample's shape). Half the change in each element's spin–orbit energy is V +0.0131, Pd +0.0056. That splits what two elements cause together equally between them, and would add up to the first part if second order were exact. The shares leave out what removing the smearing adds, so they are at best a rough guide to which element causes the anisotropy.", "Orbital moments are means over a site's atoms, projected on orthogonalised (Löwdin) atomic orbitals, in second variation, and positive where parallel to the atom's spin.", "The dipolar part is summed over the spin density of the run without spin–orbit coupling. It leaves out each atom's field on itself, taking an atom to be all the points that lie nearest to it. With touching spheres as the atoms, it would be +0.0283 meV per magnetic atom, in place of +0.0275.", "In its projected form, r²SCAN sees the spin density only along the direction that is being tested, so a tilt of the spins away from that direction has no exchange field.", "The finest k-mesh has 10,935 points. The directions' energies are summed on it by tetrahedra, which have no smearing but converge more slowly with the k-mesh. The density, the spin and orbital moments and the elements' shares have a Gaussian smearing of 0.1 eV. The PAW data and the cutoff, of 429 eV, are the defaults of the DFT code.", "The remaining notes are on the crystal's structure and ground state.", "In its magnetic order, a distortion strains the crystal by up to 0.8%, which is averaged out in the structure that is given."]}, "run_times": {"this_property": ["r²SCAN single point (10 atoms, 405 k-points, spin-polarised): 15 s on 8 vCPUs (Intel Xeon).", "NumPy and SciPy, dipolar sum over the spin density: 2 s on 8 vCPUs (Intel Xeon).", "r²SCAN single point with force-theorem magnetic anisotropy, continued from the converged state, 2 runs (10 atoms, 405 k-points, spin-polarised): 4.7 min (3,240-point k-mesh for the non-self-consistent bands) and 12 min (10,935-point k-mesh for the non-self-consistent bands) on 8 vCPUs (Intel Xeon).", "Together these used 2.3 vCPU-hours."]}}